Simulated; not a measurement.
{"material": "amorphous SiO₂/largely crystalline HfO₂ with an oxide layer of 75% La and 25% Sm", "family": "dipole layers between amorphous silica and largely crystalline hafnia", "design": {"dopant": "La", "codopant": "Sm", "share": 25}, "added_cations_1e14_per_cm2": {"La": 5.44, "Sm": 1.81}, "method": "Learned potentials made this structure. NEP89 quenched the two films, and PET-MAD relaxed them, and then, with every mass set to 25 u, melted the middle of the stack at 5000 K, held it at 3200 K for 4.5 ps, cooled it to 1400 K in 9 ps and then to 100 K, and relaxed it. r²SCAN in our DFT code at 500 eV (PAW, Γ point, dipole correction) then relaxed it for up to 12 steps, towards 0.12 eV/Å. Atoms tagged 0 stayed where the potentials put them, and those tagged 2 moved as one body. The undoped stacks' and crystalline oxides' values were calculated beforehand in our DFT code, with the same PAW files. A threshold shift is the vacuum step of a blank, which is the same stack with a layer of HfO₂, less this stack's. The learned potential is poor for open 4f shells, so it melted Y in place of Sm, and only the DFT relaxation tells the two apart. There Sm is trivalent, with its 4f electrons held in the core, so their levels are left out of the gap.", "check_against_measurements": "This method missed its check: for six elements, differences between mean shifts were 0.32 V off, where 0.25 was allowed and predicting no change gives 0.44. That supports a large change's direction, and not its size. The other quantities are unchecked. No measured shift was compared for Sm.", "limits": "There is no silicon channel, gate metal or fixed charge, and the layer was put at the interface by hand. The potentials have no explicit long-range electrostatics. PET-MAD's energies favour large dipoles more than r²SCAN's do, so it probably exaggerates differences between layers. The slab's free faces can set its gap. The melt's height is fixed by an assumed volume for each oxide, which the added thickness mostly repeats.", "note": "This is one small glass. Its step scatters from glass to glass by 0.6 to 1.2 V, depending on the layer, so only the mean of many is a prediction. A state's shares are as our DFT code divides it among the atoms, and another division would give other shares.", "caution": "Some of these results are doubtful; see the notes after them.", "zero_of_the_shifts": "The blank only adds HfO₂ to HfO₂, which should shift nothing, yet its vacuum step lies 0.26 ± 0.05 V from that of the stack with no layer, for an unknown cause. So the zero of these shifts is unsure by about that much, and those from the blank were mostly more negative than the measured ones.", "threshold_shift_of_all_cells_V": {"mean": -0.629, "standard_error": 0.072, "cells": 127, "mean_from_the_stack_with_no_layer": -0.373}, "r2SCAN": {"vacuum_step_hafnia_less_silica_eV": -1.823, "slab_gap_eV": 4.063, "highest_filled_state_shares": {"O": 0.94, "Si": 0.0, "Hf": 0.0, "La": 0.03, "Sm": 0.02}, "lowest_empty_state_shares": {"O": 0.42, "Si": 0.0, "Hf": 0.53, "La": 0.05, "Sm": 0.0}, "threshold_shift_V": 0.652, "largest_force_left_eV_per_angstrom": 0.434, "dopants": {"La": {"effective_coordination_number": 4.65, "oxygen_bond_angstrom": 2.386, "share_of_its_oxygens_on_Si": 0.57, "share_of_its_oxygens_on_Hf": 0.35}, "Sm": {"effective_coordination_number": 4.54, "oxygen_bond_angstrom": 2.31, "share_of_its_oxygens_on_Si": 0.5, "share_of_its_oxygens_on_Hf": 0.2}}, "Si_O_Si_bridges": 41, "oxygens_on_one_Si": 14, "O_O_bonds": 0}, "structure_from_the_learned_potentials": {"cell_angstrom": [10.5, 10.5, 29.0], "elements": "O O O O O Si Si O O O O O O O Si O O Si O O O Si Si Si Si O O Si O O O Si O Si O O O O O O O Si O O O Si O Si O O Si Si O O Si O Si O O Si Si O O O Si O Si O O Si O Si Hf Hf Hf Hf Hf O O O O Hf O O Hf O Hf Hf Hf O O O O Hf O Hf O O O O O O O O O O O O O O O Hf Hf O Hf O Hf O O O Hf O Hf O O O O Hf O Hf O Hf Hf Hf O O O O O O O O O Hf O O La O O O La O La La Sm O La O O O La Sm O O", "tags": "11101111001111100001111010001011000001101101100001000001001011000110000121212121212221212211122211122221221121121221221211112211111121221221221111111111111111111111", "positions_angstrom": [[0.788, 5.418, 14.496], [2.28, 8.297, 10.486], [2.169, 4.5, 9.84], [6.349, 4.383, 5.539], [7.087, 8.894, 9.181], [6.646, 6.082, 15.136], [2.184, 4.592, 11.495], [3.561, 4.369, 12.276], [3.03, 7.819, 5.891], [0.044, 4.913, 8.27], [10.16, 0.287, 9.791], [8.194, 1.579, 11.292], [7.338, 7.468, 11.385], [7.862, 4.151, 11.809], [3.599, 0.94, 10.63], [4.617, 9.996, 6.06], [5.6, 1.878, 5.545], [1.66, 4.864, 8.326], [2.139, 3.711, 7.294], [4.734, 0.006, 11.213], [8.544, 9.658, 11.524], [7.938, 3.034, 10.664], [2.488, 9.166, 9.157], [7.954, 4.515, 5.803], [2.705, 7.436, 11.798], [3.749, 8.804, 8.24], [10.024, 2.492, 7.225], [2.183, 3.877, 5.673], [6.573, 3.063, 9.732], [4.959, 3.397, 7.619], [2.648, 1.472, 11.826], [9.403, 0.509, 11.214], [3.728, 3.622, 5.243], [8.817, 10.15, 5.94], [9.662, 0.844, 5.208], [1.021, 2.878, 5.077], [1.15, 9.013, 8.238], [9.964, 9.251, 15.107], [6.345, 6.401, 8.989], [2.187, 6.271, 7.731], [1.697, 6.126, 11.789], [2.826, 1.483, 15.462], [5.723, 0.973, 8.018], [9.536, 8.297, 9.602], [2.618, 0.215, 9.567], [6.803, 7.678, 8.09], [1.872, 5.429, 5.264], [10.202, 9.527, 8.722], [5.679, 7.827, 6.921], [2.281, 0.112, 16.182], [5.149, 3.364, 5.991], [10.038, 2.383, 5.597], [9.385, 9.998, 7.441], [8.171, 4.303, 7.419], [5.798, 0.552, 6.436], [4.192, 2.233, 9.844], [9.48, 3.697, 8.167], [8.848, 3.365, 5.057], [0.019, 1.011, 12.305], [4.233, 8.568, 6.726], [8.124, 8.491, 10.419], [9.184, 3.228, 9.654], [7.244, 10.468, 6.056], [8.555, 5.945, 5.287], [9.135, 7.288, 6.006], [1.032, 3.498, 12.188], [5.396, 2.374, 8.794], [8.223, 7.359, 7.365], [0.26, 7.228, 6.184], [1.817, 6.752, 6.219], [8.934, 8.699, 5.205], [1.351, 1.908, 12.607], [0.91, 1.365, 23.507], [5.097, 4.864, 19.775], [3.505, 3.116, 22.422], [10.339, 8.359, 19.682], [8.753, 6.616, 22.398], [3.768, 3.109, 20.202], [2.388, 4.864, 22.126], [6.222, 6.838, 19.638], [7.633, 4.866, 22.114], [2.469, 3.124, 18.473], [4.876, 3.12, 23.895], [7.318, 10.11, 23.932], [6.17, 1.364, 23.518], [9.015, 10.199, 20.217], [3.506, 6.617, 22.419], [7.711, 3.16, 18.804], [8.751, 10.115, 22.398], [2.062, 3.113, 23.943], [9.081, 1.513, 18.294], [1.286, 4.836, 18.182], [7.875, 10.454, 16.52], [6.17, 4.865, 23.515], [10.12, 3.115, 23.874], [0.914, 4.863, 23.509], [1.031, 10.073, 19.916], [4.309, 1.56, 14.894], [2.531, 2.863, 16.334], [4.915, 1.372, 21.936], [4.915, 8.366, 21.935], [7.319, 6.616, 23.93], [2.06, 6.616, 23.935], [3.721, 10.146, 20.267], [7.634, 8.365, 22.111], [10.162, 1.369, 21.917], [6.52, 1.588, 18.162], [9.046, 3.112, 20.315], [10.163, 8.369, 21.919], [3.739, 6.583, 20.225], [2.704, 6.536, 16.323], [6.172, 8.363, 23.514], [7.779, 6.443, 18.438], [7.318, 3.117, 23.932], [0.914, 8.366, 23.506], [1.023, 6.694, 19.864], [3.503, 10.119, 22.418], [4.874, 10.119, 23.89], [6.271, 3.101, 20.201], [2.059, 10.116, 23.939], [2.414, 10.127, 18.378], [9.016, 6.606, 20.202], [5.077, 1.377, 19.764], [6.175, 9.954, 19.566], [10.121, 6.617, 23.873], [4.874, 6.617, 23.895], [1.16, 1.379, 18.151], [4.888, 8.371, 19.863], [1.068, 3.119, 20.018], [2.491, 6.57, 18.321], [6.244, 7.41, 14.254], [10.467, 4.901, 19.776], [8.751, 3.116, 22.399], [10.464, 1.389, 19.831], [2.387, 1.368, 22.124], [10.162, 4.864, 21.921], [6.541, 4.737, 18.297], [2.389, 8.369, 22.125], [4.913, 4.87, 21.936], [1.118, 8.42, 17.955], [10.118, 10.121, 23.872], [7.634, 1.365, 22.12], [8.687, 8.412, 18.311], [7.83, 10.341, 18.519], [8.928, 2.498, 14.933], [9.034, 4.8, 18.316], [6.606, 1.614, 15.274], [3.722, 1.328, 18.308], [2.542, 8.202, 13.205], [3.699, 8.424, 18.27], [10.218, 0.902, 15.99], [6.79, 10.251, 14.123], [5.588, 8.975, 12.58], [5.9, 5.571, 10.955], [7.885, 8.714, 15.244], [3.781, 4.824, 18.273], [3.16, 4.737, 14.902], [7.124, 6.896, 16.558], [5.512, 4.95, 15.195], [4.293, 7.109, 11.613], [1.197, 7.709, 15.04], [9.523, 4.319, 13.779], [8.098, 5.613, 14.576], [1.63, 1.756, 14.225]]}, "structure_after_r2SCAN": {"cell_angstrom": [10.5, 10.5, 29.0], "elements": "O O O O O Si Si O O O O O O O Si O O Si O O O Si Si Si Si O O Si O O O Si O Si O O O O O O O Si O O O Si O Si O O Si Si O O Si O Si O O Si Si O O O Si O Si O O Si O Si Hf Hf Hf Hf Hf O O O O Hf O O Hf O Hf Hf Hf O O O O Hf O Hf O O O O O O O O O O O O O O O Hf Hf O Hf O Hf O O O Hf O Hf O O O O Hf O Hf O Hf Hf Hf O O O O O O O O O Hf O O La O O O La O La La Sm O La O O O La Sm O O", "tags": "11101111001111100001111010001011000001101101100001000001001011000110000121212121212221212211122211122221221121121221221211112211111121221221221111111111111111111111", "positions_angstrom": [[0.902, 5.406, 14.274], [2.166, 8.639, 10.508], [2.222, 4.472, 9.793], [6.349, 4.383, 5.539], [7.079, 8.907, 9.181], [6.72, 5.977, 14.706], [2.106, 4.677, 11.403], [3.424, 4.482, 12.282], [3.03, 7.819, 5.891], [0.044, 4.913, 8.27], [10.164, 0.309, 9.76], [8.103, 1.535, 11.184], [7.362, 7.528, 11.442], [7.894, 4.13, 11.741], [3.534, 1.016, 10.407], [4.617, 9.996, 6.06], [5.6, 1.878, 5.545], [1.66, 4.864, 8.326], [2.139, 3.711, 7.294], [4.542, -0.055, 10.992], [8.629, 9.646, 11.559], [7.938, 3.019, 10.597], [2.487, 9.308, 9.072], [7.954, 4.515, 5.803], [2.602, 7.445, 11.511], [3.749, 8.804, 8.24], [10.024, 2.492, 7.225], [2.183, 3.877, 5.673], [6.626, 3.112, 9.644], [4.959, 3.397, 7.619], [2.5, 1.506, 11.541], [9.358, 0.524, 11.145], [3.728, 3.622, 5.243], [8.817, 10.15, 5.94], [9.662, 0.844, 5.208], [1.021, 2.878, 5.077], [1.15, 9.013, 8.238], [10.068, 9.279, 14.427], [6.398, 6.412, 9.009], [2.187, 6.271, 7.731], [1.53, 6.211, 11.524], [2.889, 1.523, 15.036], [5.723, 0.973, 8.018], [9.519, 8.311, 9.603], [2.615, 0.411, 9.219], [6.803, 7.678, 8.09], [1.872, 5.429, 5.264], [10.202, 9.527, 8.722], [5.679, 7.827, 6.921], [2.384, 0.13, 15.728], [5.149, 3.364, 5.991], [10.038, 2.383, 5.597], [9.385, 9.998, 7.441], [8.171, 4.303, 7.419], [5.798, 0.552, 6.436], [4.264, 2.336, 9.848], [9.48, 3.697, 8.167], [8.848, 3.365, 5.057], [-0.085, 1.129, 12.235], [4.233, 8.568, 6.726], [8.108, 8.525, 10.429], [9.236, 3.192, 9.655], [7.244, 10.468, 6.056], [8.555, 5.945, 5.287], [9.135, 7.288, 6.006], [0.936, 3.575, 11.973], [5.444, 2.398, 8.77], [8.223, 7.359, 7.365], [0.26, 7.228, 6.184], [1.817, 6.752, 6.219], [8.934, 8.699, 5.205], [1.273, 2.002, 12.371], [0.955, 1.397, 22.914], [5.182, 4.884, 19.192], [3.55, 3.147, 21.829], [10.391, 8.379, 19.12], [8.798, 6.647, 21.806], [3.837, 3.14, 19.645], [2.433, 4.895, 21.533], [6.285, 6.872, 19.077], [7.678, 4.898, 21.521], [2.528, 3.152, 17.983], [4.92, 3.151, 23.302], [7.362, 10.141, 23.339], [6.214, 1.395, 22.925], [9.051, 10.217, 19.629], [3.55, 6.648, 21.826], [7.787, 3.178, 18.15], [8.796, 10.146, 21.805], [2.107, 3.144, 23.35], [9.143, 1.48, 17.695], [1.383, 4.883, 17.666], [7.986, 10.296, 15.891], [6.215, 4.896, 22.922], [10.165, 3.146, 23.281], [0.959, 4.894, 22.916], [1.076, 10.09, 19.345], [4.313, 1.537, 14.34], [2.718, 2.911, 15.906], [4.96, 1.403, 21.344], [4.96, 8.397, 21.342], [7.364, 6.647, 23.337], [2.105, 6.647, 23.343], [3.787, 10.183, 19.699], [7.679, 8.396, 21.518], [10.207, 1.4, 21.324], [6.601, 1.586, 17.501], [9.073, 3.143, 19.697], [10.208, 8.401, 21.326], [3.805, 6.613, 19.646], [2.936, 6.632, 15.887], [6.216, 8.394, 22.921], [7.838, 6.48, 17.862], [7.363, 3.148, 23.339], [0.959, 8.398, 22.913], [1.067, 6.723, 19.347], [3.548, 10.15, 21.825], [4.919, 10.15, 23.297], [6.344, 3.089, 19.559], [2.104, 10.147, 23.346], [2.499, 10.155, 17.851], [9.058, 6.6, 19.634], [5.169, 1.384, 19.17], [6.236, 9.984, 18.94], [10.166, 6.648, 23.28], [4.919, 6.648, 23.302], [1.243, 1.425, 17.631], [4.985, 8.413, 19.286], [1.094, 3.15, 19.486], [2.581, 6.614, 17.856], [5.798, 6.948, 13.762], [10.505, 4.929, 19.191], [8.796, 3.148, 21.806], [10.498, 1.406, 19.249], [2.432, 1.399, 21.531], [10.207, 4.895, 21.328], [6.624, 4.782, 17.757], [2.434, 8.4, 21.532], [4.958, 4.901, 21.343], [1.196, 8.405, 17.4], [10.163, 10.152, 23.279], [7.678, 1.396, 21.528], [8.796, 8.397, 17.763], [7.9, 10.32, 17.868], [8.874, 2.516, 14.682], [9.114, 4.842, 17.678], [6.608, 1.616, 14.812], [3.807, 1.35, 17.759], [2.692, 8.121, 12.988], [3.774, 8.478, 17.733], [10.241, 0.816, 15.453], [6.536, 10.138, 13.68], [4.947, 8.953, 12.591], [5.96, 5.647, 11.005], [7.987, 8.579, 14.297], [3.882, 4.833, 17.694], [3.528, 4.814, 14.673], [7.082, 6.948, 16.041], [6.039, 4.508, 14.838], [4.112, 7.047, 11.122], [1.174, 7.601, 14.728], [9.56, 4.371, 13.563], [8.247, 6.054, 14.08], [1.605, 1.84, 13.952]]}, "notes_on_the_results": {"known_limit": "Where our DFT code holds a lanthanide's 4f shell in the core, it uses pslibrary's PAW files with an added f projector. That projector was set by agreement with VASP, so a repeat in VASP isn't wholly independent. "}, "run_times": ["melt and quench of 2 cells with the learned potential PET-MAD, 64 runs (164 atoms): 2,258 to 6,462 s each on 4 vCPUs (AMD EPYC, Intel Xeon).", "r²SCAN relaxation in our DFT code, 128 runs (164 atoms): 135 to 974 s each on 16 vCPUs (AMD EPYC, Intel Xeon).", "HSE06 single point in our DFT code, 4 runs (164 atoms): 419 to 680 s each on 16 vCPUs (AMD EPYC, Intel Xeon)."]}